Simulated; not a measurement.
{"formula": "BaZnS2", "space_group": "Pnma", "property": "orbital make-up of the electronic states", "method": {"name": "r²SCAN+rVV10, with Löwdin's projections of the states", "program": "our DFT code", "known_error": "In our tests on 61 crystals, our DFT code and VASP agreed within 0.05 eV on a centre and 1 point on a share nine times in ten, but another choice of orbitals often changes a share by 10 to 60% of itself, and typically moves a centre by 0.1 eV, or by 0.3 for an early metal's d and 0.7 for a metal's p."}, "notes": ["Our DFT code projects the states on free atoms' orbitals, made orthogonal by Löwdin's method, and our own script averages over energy, so counts and shares are approximate.", "A shell's centre is the mean energy of the middle 80% of its filled states, over all its element's atoms, and its marks are the means around their 10% and 90% points. Its count includes its share of the bonds, so a formally empty shell has one too.", "In our tests against measurement (in arXiv:1505.05245 and arXiv:2007.11150), r²SCAN put the d states of Zn and Cd 1.6 to 3.2 eV too high.", "Energies are from the valence-band top, and states are counted down to −17 eV. A shell may have gaps between its marks, so its centre is a mean and needn't be a level. Weight in a distant band can pull a mark far out, and the centre too.", "The shares of the highest filled and the lowest empty state are means over any states that are degenerate with them. Those within 0.3 eV can differ, since a flatter band nearby can outweigh that state.", "The rest of the states lies in shells that aren't named, such as most elements' outer s, or in no orbital, as between the atoms. Most metals' empty p shells aren't projected on, so their neighbours' counts and shares take in part of that weight.", "The empty d shell of Ba is projected on for the shares, and not for the counts.", "The d shell of Ba is wide enough to take in part of the neighbours' states, so its weight in the filled states can be too high.", "These states are calculated without spin–orbit coupling, which would split Ba 5p.", "The remaining notes are on the crystal's structure and ground state.", "The gap in r²SCAN+rVV10 is typically 20 to 30% too narrow, by our tests."], "caution": "The crystal's structure or ground state is in some doubt; see the notes after the results.", "values": {"filled_shells": {"Ba 5p": {"electrons_per_atom": 6.0, "centre_eV": -11.78, "lower_mark_eV": -12.7, "upper_mark_eV": -10.7}, "Zn 3d": {"electrons_per_atom": 10.0, "centre_eV": -5.95, "lower_mark_eV": -6.1, "upper_mark_eV": -5.4}, "S 3p": {"electrons_per_atom": 5.3, "centre_eV": -1.6, "lower_mark_eV": -4.3, "upper_mark_eV": -0.4}}, "shares_within_0.3_eV_of_the_valence_band_top_percent": {"S 3p": 88, "Ba 5d": 6, "Zn 3d": 2, "the rest": 3}, "shares_within_0.3_eV_of_the_conduction_band_bottom_percent": {"Ba 5d": 69, "S 3p": 4, "the rest": 27}, "shares_of_the_highest_filled_state_percent": {"S 3p": 88, "Ba 5d": 6, "Zn 3d": 3, "the rest": 4}, "shares_of_the_lowest_empty_state_percent": {"Ba 5d": 69, "S 3p": 4, "the rest": 27}}, "structure": {"cell": {"a": 6.902, "b": 4.039, "c": 14.759}, "sites": [["Ba", "4c", 0.0511, 0.25, 0.1559], ["Zn", "4c", 0.3909, 0.25, 0.9362], ["S", "4c", 0.2206, 0.25, 0.5179], ["S", "4c", 0.2723, 0.25, 0.7955]], "relaxed_in": "r²SCAN+rVV10", "starting_structure": "a calculated one from the Alexandria database"}, "ground_state": {"method": "r²SCAN+rVV10", "program": "our DFT code", "energy_above_hull_meV_per_atom": 64, "magnetic_order": "none"}, "notes_on_the_results": {"notes": ["The highest energy at which Ba 5p holds most of the states is −11.24 eV, and the next band begins 0.05 eV above that.", "The remaining notes are on the crystal's structure and ground state.", "Another structure of this formula, one from OQMD in space group Pnma too but with its atoms arranged differently, lies 37 meV per atom below the crystal."]}, "run_times": {"this_property": ["Our DFT code, r²SCAN+rVV10 single point with density of states, 2 runs (16 atoms, 72 k-points, 448-point k-mesh for the density of states): 36 to 41 s each on 16 vCPUs (AMD EPYC).", "Of these, the runs added for the analysis of the shells (methods run: r²SCAN+rVV10) used 11 vCPU-minutes.", "Of these, the runs added for the analysis of the band edges (methods run: r²SCAN+rVV10) used 9.6 vCPU-minutes.", "A calculation may also rest on runs that weren't added for it."]}}